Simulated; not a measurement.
{"material": "amorphous Si₃₁Al₂₉B₂₉La₁₁ oxynitride with 48% N", "nominal_atomic_percent": {"Al": 12.42, "B": 12.42, "La": 4.71, "N": 27.44, "O": 29.73, "Si": 13.28}, "how_its_cells_were_made": "The learned potential PET-MAD-S 1.6 cooled 6 melts of about 99 atoms (starting temperature 3500 to 4200 K) at 95 to 120 K/ps, with its pressure corrected to DFT's, to 45% of their starting temperature, and then to 300 K in a few ps. VASP, in r²SCAN+rVV10 without spin, then relaxed each glass's atoms and volume at 0 K. Springs kept the hot anions from pairing. So fast a quench leaves more disorder than a real glass has, and the composition may really crystallise or unmix.", "caution": "Some of these results are doubtful; see the notes after them.", "cell": "Number 4 of 6. One cell's values scatter about the glass's.", "atoms_in_the_cell": {"Al": 12, "B": 12, "La": 5, "N": 27, "O": 29, "Si": 13}, "structure": {"method": "A learned potential's quench, last relaxed in r²SCAN+rVV10 by our DFT code.", "cubic_cell_side_angstrom": 10.47, "positions_angstrom": {"Al": [[7.08, 4.47, 5.37], [8.21, 5.03, 2.81], [6.65, 1.02, 6.12], [0.58, 5.44, 3.81], [4.45, 4.49, 8.7], [5.48, 1.81, 8.51], [7.5, 8.71, 2.56], [5.42, 3.87, 0.78], [3.95, 5.98, 2.72], [7.64, 3.26, 8.39], [9.61, 1.09, 0.36], [7.89, 10.35, 8.76]], "B": [[8.38, 4.54, 0.35], [8.67, 6.73, 5.04], [1.08, 2.47, 9.88], [6.98, 2.27, 3.52], [6.55, 8.44, 10.45], [6.32, 6.49, 1.37], [8.83, 0.75, 2.54], [4.38, 0.24, 10.4], [1.85, 7.55, 2.32], [1.21, 0.91, 6.31], [2.56, 3.84, 0.36], [6.08, 9.25, 5.34]], "La": [[9.57, 2.47, 4.99], [3.59, 10.13, 2.72], [3.51, 6.64, 6.37], [7.18, 6.63, 8.27], [2.06, 9.75, 9.09]], "N": [[5.84, 9.77, 6.53], [9.95, 1.64, 2.14], [1.06, 6.37, 2.28], [9.28, 5.76, 4.21], [5.91, 3.43, 9.17], [0.95, 2.27, 6.47], [8.68, 4.52, 9.35], [6.36, 8.76, 4.13], [6.62, 8.95, 9.0], [3.69, 4.31, 10.38], [2.39, 1.84, 2.7], [3.33, 3.87, 7.25], [7.43, 1.25, 2.5], [6.53, 9.3, 1.15], [9.04, 9.79, 2.6], [4.59, 0.33, 8.95], [0.42, 10.33, 5.6], [1.37, 3.22, 0.64], [9.4, 7.92, 5.62], [3.35, 9.94, 0.47], [6.6, 7.02, 0.09], [7.24, 6.4, 5.44], [7.94, 0.81, 10.31], [7.56, 3.58, 3.77], [9.27, 5.06, 1.32], [7.09, 6.77, 2.61], [1.42, 8.09, 7.03]], "O": [[0.15, 10.07, 0.31], [7.24, 1.38, 7.87], [3.2, 7.53, 2.34], [2.37, 0.23, 6.77], [8.29, 0.31, 5.59], [5.03, 5.98, 8.02], [0.88, 4.29, 8.23], [2.9, 8.87, 4.84], [9.18, 9.69, 7.77], [7.2, 4.12, 0.95], [2.1, 2.18, 8.97], [1.27, 8.84, 2.32], [5.22, 5.63, 1.56], [5.39, 4.38, 5.74], [5.14, 1.93, 6.78], [4.9, 3.07, 2.32], [6.31, 1.7, 4.57], [0.42, 6.13, 9.98], [9.63, 7.77, 1.06], [3.94, 8.42, 7.95], [5.25, 1.07, 0.72], [3.01, 4.61, 3.21], [3.69, 2.6, 4.76], [4.77, 6.53, 4.21], [9.83, 6.23, 7.57], [0.5, 3.68, 3.44], [10.33, 2.01, 9.58], [1.15, 6.02, 5.45], [7.98, 3.66, 6.68]], "Si": [[1.84, 3.13, 7.61], [5.18, 9.42, 8.13], [3.52, 3.03, 3.19], [0.24, 7.06, 6.4], [6.79, 0.54, 1.05], [0.93, 2.55, 2.28], [10.28, 9.15, 1.62], [1.84, 9.32, 5.92], [10.36, 6.29, 1.06], [10.19, 5.22, 8.83], [4.38, 3.19, 6.06], [9.37, 9.64, 6.13], [6.3, 7.01, 4.15]]}}, "density": {"method": "The volume that VASP's r²SCAN+rVV10 gave after the learned potential's quench.", "known_error": "It was 4% from the measured density (root mean square) in 45 oxide glasses and dense films.", "g_per_cm3": 3.41}, "thermal_conductivity": {"method": "Calculated by the harmonic theory of Allen and Feldman, in r²SCAN+rVV10 without spin, by our plane-wave PAW DFT code. That relaxed the cell's atoms again at its volume, to 0.003 eV/Å, and found its force constants by perturbation theory, at 500 eV and Γ. They were interpolated to 4×4×4 wavevectors, with the long-ranged forces of the Born charges. A mode's diffusivity sums its couplings to the others by the heat flux, and we gave that sum's delta function a Gaussian's standard deviation of 1.7 meV, which is four spacings of the lower half of the modes. The modes have Bose–Einstein statistics, and the structure is frozen at every temperature. Anharmonicity, the long free paths of sound waves, any electrons' heat and a film's interfaces are left out.", "known_error": "It usually reads low, and it failed its check on films. For about 55 bulk oxide glasses at room temperature, it gave a median 0.8 of the measured value, and 0.65 to 1.1 for eight in ten. About a quarter of those were measured as diffusivities, which we multiplied by our own heat capacities. For 19 oxide and nitride films the median was 0.8 too, but that range was 0.5 to 1.6, and it predicted the changes between one laboratory's films no better than assuming none. In–Zn and In–Ga–Zn oxides read 0.45 to 0.75, and no oxide of Hf or Zr could be checked. Other temperatures are nearly unchecked, and the cold values can be much lower still, as Si₃N₄'s was at 100 K.", "at_300_k_w_per_m_k": 0.923, "along_x_y_and_z_at_300_k_w_per_m_k": [0.85, 0.935, 0.985], "by_temperature_w_per_m_k": {"100 K": 0.403, "150 K": 0.597, "200 K": 0.74, "250 K": 0.845, "300 K": 0.923, "400 K": 1.03, "500 K": 1.09, "600 K": 1.13}}, "dielectric_response": {"method": "Perturbation theory in r²SCAN+rVV10 by our DFT code, on a shifted 2×2×2 mesh, with the ions' part from the harmonic modes at Γ. One soft mode can dominate that part in a cell.", "known_error": "These weren't themselves checked against measurements. In 356 oxide cells both constants were a median 2% above those of a method in VASP, whose static constant erred by about 25% against measured oxides. That one was 1.6 to 1.8 times too high for five of nine films with much La or Zr, and only 0.4 to 0.6 of the four highest measured constants, those of Nb₂O₅, SrTa₂O₆, LaLuO₃ and a bismuth borate.", "electronic_dielectric_constant": 3.52, "static_dielectric_constant": 9.89, "mean_born_charges_e": {"Al": 2.81, "B": 1.97, "La": 4.02, "N": -2.3, "O": -1.98, "Si": 3.22}}, "notes_on_the_results": {"caution": ["In this cell, as last relaxed in r²SCAN+rVV10 by our DFT code, boron has only two neighbours within 2 Å at 2 of 12 sites. The learned potential's fast quench often leaves such atoms, which a real glass needn't have. In r²SCAN+rVV10, cells with them typically have a harmonic mode at 1,800 to 2,100 cm⁻¹, which cells without them lack."]}, "run_times": ["r²SCAN+rVV10 relaxation, perturbation theory with a field and Allen–Feldman sums in our DFT code (98 atoms): 416 s on 16 vCPUs (AMD EPYC)."]}